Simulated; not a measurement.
{"reaction": "Zn(NEtMe)2 + H2O → Zn(NEtMe)(OH) + HNEtMe", "what": "Exchange of NEtMe in bis(ethylmethylamido)zinc with H2O, in the gas", "ligands": {"NEtMe": "ethylmethylamido", "OH": "hydroxo"}, "about": "Each species is calculated as one uncharged molecule in vacuum, in its lowest form found, whatever its form in a real solid, liquid or vapour. Molecules are chosen to fill series, and some have never been made.", "series": ["Exchange of NEtMe in M(NEtMe)2 with H2O, in the gas", "Exchange of X in ZnX2 with H2O, in the gas", "Exchange of NEtMe in Zn(NEtMe)2 with a co-reactant, in the gas"], "method": {"program": "The DFT code, in Gaussian basis sets, with all electrons and scalar relativity (X2C).", "structures": "Shapes, conformers and spins were searched with the learned potential OrbMol-v2. The lowest few of each spin were then relaxed in PBE0-D3(BJ), which also gave the harmonic vibrations. That used x2c-TZVPPall on C and H, and the energies' basis on other atoms.", "energies": "Single points on those structures, each with a search for lower electronic states, in x2c-TZVPPall (quadruple zeta from K on) with added diffuse functions, and with no counterpoise correction. Open shells are unrestricted, and so is a singlet where that lowers it. Each species has the spin that is lowest in ωB97M-V, which is the main method. ωB97M(2) is a double hybrid.", "CCSD(T)": "On restricted Hartree–Fock orbitals, in x2c-TZVPPall, plus MP2's change on going to x2c-QZVPPall with added diffuse functions. Hf to Hg instead have cc-pwCVTZ-PP and cc-pwCVQZ-PP, with core potentials. The valence is correlated, with any shells just under it, and the rest is frozen. It isn't extrapolated to a complete basis.", "thermal_terms": "An ideal gas at 1 bar, of rigid rotors with PBE0-D3(BJ)'s unscaled harmonic vibrations. The entropy of modes under about 100 cm⁻¹ is damped by Grimme's formula. Only one conformer counts, so entropies and free energies of floppy molecules are rough. All the methods share these terms, and the spin–orbit shift.", "charges_and_bond_orders": "Intrinsic charges and spin populations come from the DFT code's own form of intrinsic atomic orbitals, and bond orders are Wiberg–Mayer indices in similar orbitals.", "spin_orbit_coupling": "Only degenerate radicals' first-order lowering is counted, from their PBE0 orbitals, or for a free atom from the DFT code's built-in PBE atom."}, "check_against_measurements": "This reaction counts as unchecked, as the check had too few cases like it. On 30 measured exchange enthalpies (nearly all the mean, per ligand, of replacing all of a centre's halides, methyls or hydrides with HF or water), ωB97M-V is off by a mean of 5 kJ/mol (11%), and passes the marks that were set beforehand.", "check_of_the_search": "Of 139 random reactions that were searched again, with 2.5 times the effort and other random starts, 0 of 263 species and 2 of 32 saddles came out over 4 kJ/mol lower. The largest fall in a barrier was 41 kJ/mol (13%). The reaction enthalpies moved by a mean of 0.1 kJ/mol (0.04%). That leaves out 1 whose repeat hadn't ended.", "products_less_reactants": {"enthalpy_at_298_K_kJ_per_mol": {"ωB97M-V": -22.0, "PBE0-D3(BJ)": -19.8, "r²SCAN-D4": -21.4, "ωB97M(2)": -20.1, "CCSD(T)": -12.6}, "agreement": "The 5 values agree on its sign. They span 9 kJ/mol, or 43% of ωB97M-V's.", "its_parts_kJ_per_mol": {"ωB97M-V electronic energy": -25.5, "spin–orbit shift": 0.0, "PBE0-D3(BJ) zero-point energy": 7.9, "heating to 298 K": -4.4}, "PBE0-D3(BJ)_entropy_at_298_K_J_per_mol_K": 39, "ωB97M-V_Gibbs_energy_at_1_bar_kJ_per_mol": {"298 K": -34, "500 K": -44, "700 K": -54}, "D3(BJ)_dispersion's_part_of_PBE0's_value_kJ_per_mol": 7.8}, "barrier": {"path": "One step, in the reactant's spin, in which one molecule of the co-reactant binds to the centre, and passes a hydrogen to the leaving ligand's donor atom. No other mechanism was searched, and one may be faster. Any complex of the two reactants isn't calculated here. Where a Lewis acid meets a base such as NH3 or H2O, the barrier from their complex can be higher by 100 kJ/mol or more.", "search": "It's the lowest found in 40 tries with the learned potential OrbMol-v2, refined in PBE0-D3(BJ). Only the potential's own saddle, which lies close by, was followed downhill to both sides.", "check_against_measurements": "This kind of step is unchecked, as the check had no such case. A check on 9 measured activation energies (of β-hydride elimination from alkyls of B, Al and Ga, and of the decay of SiH4, Si2H6 and GeH4) missed its marks, as only 5 gave a saddle in PBE0. With ωB97M-V added for such saddles, 9 of the same cases give one, and ωB97M-V is off by a mean of 10 kJ/mol (6.3%), and most on Si2H6, whose saddle lies under its products. Its changes between like molecules are 83% off, and too few are clear for a verdict.", "notes": ["The saddle lies below the separate reactants, which first bind to each other.", "In enthalpy the saddle lies below the separate products, so parting those takes more than this barrier."], "from_the_separate_reactants_to_the_saddle_without_tunnelling": {"enthalpy_at_298_K_kJ_per_mol": {"ωB97M-V": -26.2, "PBE0-D3(BJ)": -32.4, "r²SCAN-D4": -37.9, "ωB97M(2)": -25.3, "CCSD(T)": -30.4}, "agreement": "The 5 values agree on its sign. They span 13 kJ/mol, or 48% of ωB97M-V's.", "its_parts_kJ_per_mol": {"ωB97M-V electronic energy": -20.5, "spin–orbit shift": 0.0, "PBE0-D3(BJ) zero-point energy": 0.0, "heating to 298 K": -5.7}, "PBE0-D3(BJ)_entropy_at_298_K_J_per_mol_K": -157, "ωB97M-V_Gibbs_energy_at_1_bar_kJ_per_mol": {"298 K": 21, "500 K": 52, "700 K": 84}, "D3(BJ)_dispersion's_part_of_PBE0's_value_kJ_per_mol": -10.1}, "saddle_in_PBE0-D3(BJ)": {"imaginary_wavenumber_cm⁻¹": 922, "breaking": [{"bond": "O–H", "length_Å": 1.165, "order": 0.47}, {"bond": "Zn–N", "length_Å": 1.946, "order": 0.34}], "forming": [{"bond": "N–H", "length_Å": 1.361, "order": 0.4}, {"bond": "Zn–O", "length_Å": 2.096, "order": 0.16}], "moving_hydrogen's_intrinsic_charge_e": 0.32, "centre's_intrinsic_charge_e": 1.39, "atoms_Å": "Zn 0.000 0.000 0.000; C -1.319 -0.752 2.612; C -1.018 0.731 2.577; N -0.396 1.138 1.349; C -0.104 2.543 1.303; H -0.401 -1.339 2.505; H -1.999 -1.032 1.802; H -1.788 -1.038 3.554; H -0.375 0.985 3.437; H -1.957 1.289 2.737; H -1.013 3.159 1.395; H 0.570 2.851 2.118; H 0.380 2.811 0.363; C 2.366 -2.061 -0.102; C 1.080 -2.654 -0.636; N 0.142 -1.629 -1.055; C -1.087 -2.202 -1.562; H 2.183 -1.465 0.798; H 3.073 -2.847 0.166; H 2.838 -1.413 -0.843; H 1.303 -3.310 -1.490; H 0.624 -3.298 0.131; H -1.749 -1.418 -1.937; H -0.888 -2.894 -2.391; H -1.635 -2.763 -0.794; O 0.915 0.521 -1.812; H 0.633 -0.609 -1.811; H 0.509 1.040 -2.507"}}, "rates": {"method": "Transition-state theory for this one path, with no tunnelling or recrossing, for a free precursor molecule in 100 Pa of the co-reactant. It's capped where the step or its reverse would outrun the collisions of hard spheres 5 Å across. Where the two bind by over about 90 kJ/mol, most of the precursor can be held as their complex, and reacts more slowly than this. It's the forward rate alone, in the high-pressure limit, so a small molecule at a reactor's pressure can be far slower, and a surface far faster. The rates aren't checked against measurements, and an error of 10 kJ/mol changes one 8-fold at 300 °C. The methods share their entropies, whose error can be tenfold too, and isn't in the spread.", "200 °C": {"log10_of_the_rate_per_s": {"ωB97M-V": 4.7, "PBE0-D3(BJ)": 5.3, "r²SCAN-D4": 6.0, "ωB97M(2)": 4.6, "CCSD(T)": 5.1}, "spread_across_methods_in_powers_of_ten": 1.4, "in_ωB97M-V": {"set_by": "the saddle", "ΔH_kJ_per_mol": -26, "log10_of_the_prefactor_of_exp(−ΔH/RT)_per_s": 1.8}}, "300 °C": {"log10_of_the_rate_per_s": {"ωB97M-V": 4.3, "PBE0-D3(BJ)": 4.8, "r²SCAN-D4": 5.3, "ωB97M(2)": 4.2, "CCSD(T)": 4.6}, "spread_across_methods_in_powers_of_ten": 1.1, "in_ωB97M-V": {"set_by": "the saddle", "ΔH_kJ_per_mol": -26, "log10_of_the_prefactor_of_exp(−ΔH/RT)_per_s": 1.9}}, "400 °C": {"log10_of_the_rate_per_s": {"ωB97M-V": 4.0, "PBE0-D3(BJ)": 4.5, "r²SCAN-D4": 4.9, "ωB97M(2)": 3.9, "CCSD(T)": 4.3}, "spread_across_methods_in_powers_of_ten": 1.0, "in_ωB97M-V": {"set_by": "the saddle", "ΔH_kJ_per_mol": -25, "log10_of_the_prefactor_of_exp(−ΔH/RT)_per_s": 2.1}}}, "species": [{"species": "Zn(NEtMe)2", "name": "bis(ethylmethylamido)zinc", "formula": "C6H16N2Zn", "spin": "singlet", "starts_relaxed": {"by the learned potential": 32, "by DFT, until clearly higher": 3}, "in_PBE0-D3(BJ)": {"bonds_to_the_centre": [{"ligand": "NEtMe", "count": 2, "distances_Å": {"Zn–N": 1.795}, "bond_order": 0.53, "relaxed_force_constant_N_per_m": 357, "ligand's_intrinsic_charge_e": -0.67}], "angles_degrees": {"N–Zn–N": [179]}, "centre's_charge_e": {"intrinsic": 1.34, "Bader": 1.06}, "dipole_moment_D": 0.23, "highest_filled_level_eV": -5.64, "orbital_gap_eV": 5.38, "zero_point_energy_kJ_per_mol": 575.3, "entropy_at_298_K_J_per_mol_K": 479, "strongest_harmonic_infrared_bands_[cm⁻¹,km/mol]": [[1219, 136], [1284, 142], [2937, 202], [2951, 496], [3095, 112]], "atoms_Å": "Zn 0.000 0.000 0.000; C -2.312 0.537 1.847; C -1.279 1.637 1.951; N -0.166 1.435 1.065; C 0.815 2.482 1.147; H -1.878 -0.435 2.101; H -2.718 0.476 0.833; H -3.146 0.714 2.528; H -0.931 1.706 2.996; H -1.763 2.605 1.736; H 0.387 3.465 0.893; H 1.241 2.573 2.159; H 1.645 2.303 0.460; C -1.052 -0.258 -2.806; C -0.294 -1.504 -2.403; N 0.202 -1.437 -1.056; C 0.914 -2.622 -0.661; H -0.411 0.627 -2.750; H -1.419 -0.334 -3.830; H -1.916 -0.097 -2.154; H -0.956 -2.379 -2.520; H 0.537 -1.664 -3.111; H 1.275 -2.543 0.367; H 0.279 -3.520 -0.716; H 1.790 -2.812 -1.301"}}, {"species": "H2O", "name": "water", "formula": "H2O", "smiles": "O", "spin": "singlet"}, {"species": "Zn(NEtMe)(OH)", "name": "(ethylmethylamido)(hydroxo)zinc", "formula": "C3H9NOZn", "spin": "singlet", "starts_relaxed": {"by the learned potential": 32, "by DFT, until clearly higher": 1}, "in_PBE0-D3(BJ)": {"bonds_to_the_centre": [{"ligand": "NEtMe", "count": 1, "distances_Å": {"Zn–N": 1.79}, "bond_order": 0.55, "relaxed_force_constant_N_per_m": 359, "ligand's_intrinsic_charge_e": -0.66}, {"ligand": "OH", "count": 1, "distances_Å": {"Zn–O": 1.761}, "bond_order": 0.49, "relaxed_force_constant_N_per_m": 366, "ligand's_intrinsic_charge_e": -0.72}], "angles_degrees": {"N–Zn–O": [175]}, "centre's_charge_e": {"intrinsic": 1.38, "Bader": 1.14}, "dipole_moment_D": 1.79, "highest_filled_level_eV": -5.85, "orbital_gap_eV": 5.17, "zero_point_energy_kJ_per_mol": 322.0, "entropy_at_298_K_J_per_mol_K": 398, "strongest_harmonic_infrared_bands_[cm⁻¹,km/mol]": [[168, 85], [714, 102], [1222, 71], [2943, 78], [2958, 228]], "atoms_Å": "Zn 0.000 0.000 0.000; C -0.815 -2.861 0.222; C -0.771 -2.437 -1.229; N -0.340 -1.075 -1.390; C -0.295 -0.649 -2.763; H 0.173 -2.774 0.686; H -1.520 -2.245 0.791; H -1.134 -3.899 0.322; H -1.769 -2.581 -1.677; H -0.097 -3.113 -1.780; H 0.042 0.386 -2.847; H -1.280 -0.714 -3.250; H 0.397 -1.266 -3.357; O 0.475 1.043 1.337; H -0.237 1.561 1.712"}}, {"species": "HNEtMe", "name": "ethylmethylamine", "formula": "C3H9N", "smiles": "CCNC", "spin": "singlet"}], "run_times": ["search over shapes, conformers and spins, with the learned potential OrbMol-v2, 4 runs (3 to 25 atoms): 13 to 89 s each on 4 vCPUs (AMD EPYC, Intel Xeon).", "PBE0-D3(BJ) relaxations and vibrations, in the DFT code, 2 runs (15 to 25 atoms): 124 to 481 s each on 8 vCPUs (AMD EPYC).", "single points in four functionals, with PBE0's charges and bond orders, in the DFT code, 2 runs (15 to 25 atoms): 79 to 199 s each on 8 vCPUs (AMD EPYC).", "PBE0-D3(BJ) relaxations and vibrations, in the DFT code, 2 runs (3 to 13 atoms): 7 to 25 s each on 4 vCPUs (AMD EPYC).", "single points in four functionals, with PBE0's charges and bond orders, in the DFT code, 2 runs (3 to 13 atoms): 13 to 39 s each on 4 vCPUs (AMD EPYC).", "CCSD(T) in a triple-zeta basis, and MP2 in a quadruple-zeta one, in the DFT code, 2 runs (25 to 28 atoms): 27 to 51 s each on one H200.", "CCSD(T) in a triple-zeta basis, and MP2 in a quadruple-zeta one, in the DFT code (3 atoms): 3 s on 4 vCPUs (AMD EPYC).", "CCSD(T) in a triple-zeta basis, and MP2 in a quadruple-zeta one, in the DFT code (15 atoms): 170 s on 16 vCPUs (AMD EPYC).", "CCSD(T) in a triple-zeta basis, and MP2 in a quadruple-zeta one, in the DFT code (13 atoms): 26 s on 8 vCPUs (AMD EPYC).", "search for the saddle point, with the learned potential OrbMol-v2 (28 atoms): 754 s on 4 vCPUs (AMD EPYC).", "PBE0-D3(BJ) saddle search and vibrations, in the DFT code (28 atoms): 148 s on 16 vCPUs (AMD EPYC).", "single points in four functionals, with PBE0's charges and bond orders, in the DFT code (28 atoms): 119 s on 16 vCPUs (AMD EPYC)."]}